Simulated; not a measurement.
{"formula": "InGaP2", "space_group": "I-42d", "property": "pair of antisites", "of": {"defect": "Ga and In on each other's sites", "charge": 0}, "method": {"name": "r²SCAN supercell, relaxed in a fixed cell", "program": "dft", "known_error": "It wasn't checked against measurement; in seven tests a larger cell changed it by up to 0.34 eV, and may change it by more where the two atoms aren't neighbours or leave their sites."}, "notes": ["Two nearby atoms of unlike elements, from among Ga and In, were exchanged in a supercell of 64 atoms that repeats every 11.4 Å, and all atoms were relaxed in the fixed cell.", "Only the neutral defect was calculated, though in a crystal with a gap a charged one may cost less.", "The remaining notes are on the crystal's structure and ground state.", "The gap in r²SCAN is typically 20 to 30% too narrow, by our tests."], "caution": "The crystal's structure or ground state is in some doubt; see the notes after the results.", "values": {"energy_to_exchange_two_nearby_atoms_eV": 0.17}, "structure": {"cell": {"a": 5.69, "c": 11.279}, "sites": [["In", "4a", 0, 0, 0], ["Ga", "4b", 0, 0, 0.5], ["P", "8d", 0.2771, 0.25, 0.125]], "relaxed_in": "r²SCAN", "starting_structure": "a calculated one from the Alexandria database"}, "ground_state": {"method": "r²SCAN", "program": "dft", "energy_above_hull_meV_per_atom": 12, "magnetic_order": "none"}, "notes_on_the_results": {"notes": ["The cheapest pair is Ga–In (4.02 Å), whose exchange takes 0.17 eV.", "The mean distance to the atoms that were nearest to each site goes from 2.37 to 2.52 Å with In on Ga's site (4 P) and from 2.55 to 2.40 Å with Ga on In's site (4 P).", "The crystal's gap in r²SCAN is 1.60 eV, and the swap leaves no level deep in it, and no free electrons or holes.", "A learned potential (PET-OMat) gave DFT its first guesses, and found no other low minimum by pushing the atoms around this pair, leaving aside any in which it goes back. Also relaxed: Ga–In (4.01 Å), 0.01 eV higher.", "The remaining notes are on the crystal's structure and ground state.", "Learned potentials relaxed some other structures of this formula and put them higher, and DFT didn't calculate them, so one may still be lower."]}, "run_times": {"this_property": ["The learned potential PET-OMat, relaxations of a supercell with an antisite pair (64 atoms, 2 defect positions): 35 s on 16 vCPUs (AMD EPYC).", "r²SCAN relaxation in a fixed cell, 3 runs (64 atoms, 9 k-points, 4 steps): 39 to 54 s each on 16 vCPUs (AMD EPYC), summing to 2.4 min.", "r²SCAN single point, 6 runs (64 atoms): from 41 s (16 k-points) to 74 s (9 k-points, spin-polarised) on 16 vCPUs (AMD EPYC), summing to 5.6 min.", "r²SCAN single point, 2 runs (8 atoms): 9 s (72 k-points) and 10 s (128 k-points) on 4 vCPUs (AMD EPYC).", "Together these used 2.3 vCPU-hours.", "Its runs, timed or not, include those on the perfect crystal."]}}